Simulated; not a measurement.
{"formula": "Ba4ZnAl3", "space_group": "Pmm2", "property": "relaxed structure and formation energy", "method": {"name": "r²SCAN", "program": "dft", "known_error": "On alloys and other crystals with few anions or none in our tests, it missed measured formation enthalpies by 0.05 eV per atom and volumes by 1.5% on average. Its competing phases and elements may have used any of our builds. Put on one zero, their energies agreed within 0.13 meV per atom in nine of ten, but about one magnetic run in fifty ended in another state."}, "notes": ["A learned potential took the relaxation's first steps, and DFT finished it. No distortion of lower symmetry was looked for, except any that an order of spins or orbitals brings, so the crystal may be unstable against one.", "The hull is built from a list of measured and predicted phases of these elements, in the same method. Most of those were relaxed by a learned potential and then loosely by DFT, which in a few left the potential's cell as it was.", "The states at the Fermi level are averaged over about 0.1 eV.", "A label such as Ba1 counts that element's sites, in the structure's order.", "The formation energy is relative to bcc Ba, hcp Zn and fcc Al.", "Our list of phases has no other structure of this formula, so none was compared."], "caution": "Some of these results are doubtful; see the notes after them.", "values": {"formation_energy_eV_per_atom": -0.197, "energy_above_hull_meV_per_atom": 53, "cohesive_energy_eV_per_atom": 2.75, "band_gap_eV": 0.0, "states_at_fermi_level_per_eV_per_atom": 0.77, "unenhanced_sommerfeld_coefficient_mJ_per_K2_per_mol_of_atoms": 1.82, "density_g_per_cm3": 3.91, "volume_Å3_per_atom": 36.91, "magnetic_order": "ferromagnetic", "kind_of_order_is_decided_in_this_method": true, "net_moment_μB_per_formula_unit": 1.25, "dimensions_of_bonding": 3, "is_polar": true, "nearest_neighbours_Å": {"Zn–Al": 2.52, "Al–Al": 2.61, "Ba–Zn": 3.44, "Ba–Al": 3.46}, "neighbours": {"Ba1": "1 Zn at 3.50 Å, 6 Al (2 at 3.58 and 4 at 3.80 Å) and 6 Ba (2 at 4.18 and 4 at 4.27 Å)", "Ba2": "2 Zn at 3.44 Å, 5 Al (1 at 3.56 and 4 at 3.80 Å) and 6 Ba (2 at 4.07 and 4 at 4.34 Å)", "Ba3": "7 Al (2 at 3.54, 1 at 3.61 and 4 at 3.78 Å) and 6 Ba (2 at 4.18 and 4 at 4.34 Å)", "Ba4": "3 Al (2 at 3.46 and 1 at 3.47 Å), 4 Zn at 3.81 Å and 6 Ba (2 at 4.07 and 4 at 4.27 Å)", "Zn": "2 Al at 2.52 Å (138° apart) and 7 Ba (2 at 3.44, 1 at 3.50 and 4 at 3.81 Å)", "Al1 and Al3": "2 Al at 2.61 Å (129° apart) and 7 Ba at 3.47 to 3.80 Å", "Al2": "2 Zn at 2.52 Å (138° apart) and 7 Ba (2 at 3.46, 1 at 3.61 and 4 at 3.80 Å)"}, "lowest_mixture_of_other_formulas": [{"formula": "Ba4Al5", "space_group": "P6_3/mmc", "share_of_atoms": 0.675, "formation_energy_eV_per_atom": -0.292, "structure_is_from": "the Materials Project"}, {"formula": "Ba2Zn", "space_group": "I4/mmm", "share_of_atoms": 0.263, "formation_energy_eV_per_atom": -0.149, "structure_is_from": "the Materials Project"}, {"formula": "Ba2Zn3", "space_group": "Immm", "share_of_atoms": 0.062, "formation_energy_eV_per_atom": -0.215, "structure_is_from": "Alexandria"}], "energy_above_that_mixture_meV_per_atom": 53}, "structure": {"cell": {"a": 4.713, "b": 5.463, "c": 11.468}, "sites": [["Ba", "1a", 0, 0, 0], ["Ba", "1b", 0, 0.5, 0.4882], ["Ba", "1c", 0.5, 0, 0.6989], ["Ba", "1d", 0.5, 0.5, 0.1984], ["Zn", "1a", 0, 0, 0.3055], ["Al", "1b", 0, 0.5, 0.7982], ["Al", "1c", 0.5, 0, 0.3842], ["Al", "1d", 0.5, 0.5, 0.8956]], "relaxed_in": "r²SCAN", "before_relaxation": {"source": "a calculated one from the Alexandria database", "space_group": "Pmm2", "cell": {"a": 4.717, "b": 5.407, "c": 11.62}, "sites": [["Ba", "1a", 0, 0, 0], ["Ba", "1b", 0, 0.5, 0.4929], ["Ba", "1c", 0.5, 0, 0.7019], ["Ba", "1d", 0.5, 0.5, 0.2031], ["Zn", "1a", 0, 0, 0.3066], ["Al", "1b", 0, 0.5, 0.7996], ["Al", "1c", 0.5, 0, 0.3914], ["Al", "1d", 0.5, 0.5, 0.9007]]}}, "notes_on_the_results": {"notes": ["DFT often gives a metal weak moments that the real one lacks, so this one's may not be real."]}, "run_times": {"relaxation_and_ground_state": ["The learned potential PET-MAD, first guess at the structure, which DFT may not use (8 atoms): 12 s on 4 vCPUs (Intel Xeon).", "r²SCAN single point, 9 runs (8 atoms): from 29 s (120 k-points, light settings) to 2.0 min (120 k-points, spin-polarised, light settings) on 4 vCPUs (Intel Xeon), summing to 11 min.", "r²SCAN relaxation, 3 runs (8 atoms, 6 steps): from 43 s (336 k-points) to 69 s (144 k-points, spin-polarised) on 16 vCPUs, summing to 2.8 min.", "r²SCAN single point with band energies (8 atoms, 336 k-points, bands at 158 k-points, spin-polarised): 43 s on 16 vCPUs (Intel Xeon).", "Together these used 1.7 vCPU-hours."]}}